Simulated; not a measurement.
{"reaction": "Ru(EtCp)Me(CO)2 + SiH4 → Ru(EtCp)H(CO)2 + SiH3Me", "what": "Exchange of Me in dicarbonyl(ethylcyclopentadienyl)(methyl)ruthenium with SiH4, giving the hydride and SiH3–Me, in the gas", "ligands": {"EtCp": "ethylcyclopentadienyl", "Me": "methyl", "CO": "carbonyl"}, "about": "Each species is calculated as one uncharged molecule in vacuum, in its lowest form found, whatever its form in a real solid, liquid or vapour. Molecules are chosen to fill series, and some have never been made.", "series": ["Exchange of Me in Ru(EtCp)Me(CO)2 with a co-reactant, in the gas"], "method": {"program": "The DFT code, in Gaussian basis sets, with all electrons and scalar relativity (X2C).", "structures": "Shapes, conformers and spins were searched with the learned potential OrbMol-v2. The lowest few of each spin were then relaxed in PBE0-D3(BJ), which also gave the harmonic vibrations. That used x2c-TZVPPall on C and H, and the energies' basis on other atoms.", "energies": "Single points on those structures, each with a search for lower electronic states, in x2c-TZVPPall (quadruple zeta from K on) with added diffuse functions, and with no counterpoise correction. Open shells are unrestricted, and so is a singlet where that lowers it. Each species has the spin that is lowest in ωB97M-V, which is the main method. ωB97M(2) is a double hybrid. Its second-order term can fail badly for a partly filled d shell, above all in the first row.", "CCSD(T)": "On restricted Hartree–Fock orbitals, in x2c-TZVPPall, plus MP2's change on going to x2c-QZVPPall with added diffuse functions. Hf to Hg instead have cc-pwCVTZ-PP and cc-pwCVQZ-PP, with core potentials. The valence is correlated, with any shells just under it, and the rest is frozen. It isn't extrapolated to a complete basis.", "thermal_terms": "An ideal gas at 1 bar, of rigid rotors with PBE0-D3(BJ)'s unscaled harmonic vibrations. The entropy of modes under about 100 cm⁻¹ is damped by Grimme's formula. Only one conformer counts, so entropies and free energies of floppy molecules are rough. All the methods share these terms, and the spin–orbit shift.", "charges_and_bond_orders": "Intrinsic charges and spin populations come from the DFT code's own form of intrinsic atomic orbitals, and bond orders are Wiberg–Mayer indices in similar orbitals.", "spin_orbit_coupling": "Its shift is that of self-consistent two-component PBE0, in a triple-zeta basis with spin–orbit core potentials on heavy atoms. A light degenerate radical has its first-order lowering instead, and a free F, Cl or Br atom has its hydride's shift plus that lowering (an atom's from the DFT code's built-in PBE atom)."}, "check_against_measurements": "This reaction counts as unchecked, as the check had too few cases like it. On 30 measured exchange enthalpies (nearly all the mean, per ligand, of replacing all of a centre's halides, methyls or hydrides with HF or water), ωB97M-V is off by a mean of 5 kJ/mol (11%), and passes the marks that were set beforehand.", "check_of_the_search": "Of 139 random reactions that were searched again, with 2.5 times the effort and other random starts, 0 of 263 species and 2 of 32 saddles came out over 4 kJ/mol lower. The largest fall in a barrier was 41 kJ/mol (13%). The reaction enthalpies moved by a mean of 0.1 kJ/mol (0.04%). That leaves out 1 whose repeat hadn't ended.", "products_less_reactants": {"enthalpy_at_298_K_kJ_per_mol": {"ωB97M-V": -70.4, "PBE0-D3(BJ)": -70.8, "r²SCAN-D4": -67.9, "ωB97M(2)": -63.0, "CCSD(T)": -63.1}, "agreement": "The 5 values agree on its sign. They span 8 kJ/mol, or 11% of ωB97M-V's.", "its_parts_kJ_per_mol": {"ωB97M-V electronic energy": -70.5, "spin–orbit shift": 0.0, "PBE0-D3(BJ) zero-point energy": 1.7, "heating to 298 K": -1.6}, "PBE0-D3(BJ)_entropy_at_298_K_J_per_mol_K": 21, "ωB97M-V_Gibbs_energy_at_1_bar_kJ_per_mol": {"298 K": -77, "500 K": -81, "700 K": -84}, "D3(BJ)_dispersion's_part_of_PBE0's_value_kJ_per_mol": 6.4}, "barrier": {"path": "One step, in the reactant's spin, in which one molecule of silane passes a hydrogen to the centre and takes the ligand, through a four-membered ring. No other mechanism was searched, and one may be faster. Oxidative addition followed by reductive elimination, a common path on a centre with d electrons to spare, wasn't searched.", "search": "It's the lowest found in 32 tries with the learned potential OrbMol-v2, refined in PBE0-D3(BJ). It was followed downhill to both sides in PBE0-D3(BJ) too.", "check_against_measurements": "This kind of step is unchecked, as the check had no such case. A check on 9 measured activation energies (of β-hydride elimination from alkyls of B, Al and Ga, and of the decay of SiH4, Si2H6 and GeH4) missed its marks, as only 5 gave a saddle in PBE0. With ωB97M-V added for such saddles, 9 of the same cases give one, and ωB97M-V is off by a mean of 10 kJ/mol (6.3%), and most on Si2H6, whose saddle lies under its products. Its changes between like molecules are 83% off, and too few are clear for a verdict.", "from_the_separate_reactants_to_the_saddle_without_tunnelling": {"enthalpy_at_298_K_kJ_per_mol": {"ωB97M-V": 223.2, "PBE0-D3(BJ)": 204.8, "r²SCAN-D4": 197.6, "ωB97M(2)": 229.7, "CCSD(T)": 226.1}, "agreement": "The 5 values agree on its sign. They span 32 kJ/mol, or 14% of ωB97M-V's.", "its_parts_kJ_per_mol": {"ωB97M-V electronic energy": 224.2, "spin–orbit shift": -0.2, "PBE0-D3(BJ) zero-point energy": 0.9, "heating to 298 K": -1.6}, "PBE0-D3(BJ)_entropy_at_298_K_J_per_mol_K": -140, "ωB97M-V_Gibbs_energy_at_1_bar_kJ_per_mol": {"298 K": 265, "500 K": 296, "700 K": 327}, "D3(BJ)_dispersion's_part_of_PBE0's_value_kJ_per_mol": -15.1}, "saddle_in_PBE0-D3(BJ)": {"imaginary_wavenumber_cm⁻¹": 177, "breaking": [{"bond": "Si–H", "length_Å": 2.19, "order": 0.13}, {"bond": "Ru–C", "length_Å": 2.414, "order": 0.19}], "forming": [{"bond": "Ru–H", "length_Å": 1.643, "order": 0.53}, {"bond": "C–Si", "length_Å": 1.982, "order": 0.77}], "moving_hydrogen's_intrinsic_charge_e": -0.23, "centre's_intrinsic_charge_e": 0.57, "atoms_Å": "Ru 0.000 0.000 0.000; C -1.412 -3.182 -0.137; C -2.059 -2.081 -0.612; C -2.807 -1.932 -1.886; C -2.743 -3.136 -2.806; C -1.872 -0.975 0.354; C -1.129 -1.549 1.460; C -0.797 -2.843 1.113; H -1.286 -4.121 -0.654; H -3.853 -1.702 -1.645; H -2.435 -1.044 -2.405; H -3.148 -4.027 -2.322; H -1.713 -3.351 -3.096; H -3.318 -2.960 -3.716; H -2.686 -0.277 0.517; H -0.984 -1.100 2.433; H -0.181 -3.510 1.702; C 2.371 0.091 0.447; H 1.772 -0.213 1.317; H 2.751 1.094 0.615; H 3.214 -0.606 0.495; C -0.443 1.452 1.216; O -0.728 2.337 1.873; C -0.564 0.993 -1.400; O -0.985 1.585 -2.289; Si 2.284 -0.306 -1.493; H 0.342 -1.216 -1.051; H 1.507 0.239 -2.632; H 2.530 -1.757 -1.661; H 3.616 0.354 -1.713"}}, "rates": {"method": "Transition-state theory for this one path, with no tunnelling or recrossing, for a free precursor molecule in 100 Pa of the co-reactant. It's capped where the step or its reverse would outrun the collisions of hard spheres 5 Å across. Oxidative addition followed by reductive elimination, a common path on a centre with d electrons to spare, wasn't searched. It's the forward rate alone, in the high-pressure limit, so a small molecule at a reactor's pressure can be far slower, and a surface far faster. The rates aren't checked against measurements, and an error of 10 kJ/mol changes one 8-fold at 300 °C. The methods share their entropies, whose error can be tenfold too, and isn't in the spread.", "200 °C": {"log10_of_the_rate_per_s": {"ωB97M-V": -22.2, "PBE0-D3(BJ)": -20.2, "r²SCAN-D4": -19.4, "ωB97M(2)": -22.9, "CCSD(T)": -22.5}, "spread_across_methods_in_powers_of_ten": 3.5, "in_ωB97M-V": {"set_by": "the saddle", "ΔH_kJ_per_mol": 224, "log10_of_the_prefactor_of_exp(−ΔH/RT)_per_s": 2.5}}, "300 °C": {"log10_of_the_rate_per_s": {"ωB97M-V": -17.9, "PBE0-D3(BJ)": -16.3, "r²SCAN-D4": -15.6, "ωB97M(2)": -18.5, "CCSD(T)": -18.2}, "spread_across_methods_in_powers_of_ten": 2.9, "in_ωB97M-V": {"set_by": "the saddle", "ΔH_kJ_per_mol": 225, "log10_of_the_prefactor_of_exp(−ΔH/RT)_per_s": 2.6}}, "400 °C": {"log10_of_the_rate_per_s": {"ωB97M-V": -14.9, "PBE0-D3(BJ)": -13.5, "r²SCAN-D4": -12.9, "ωB97M(2)": -15.4, "CCSD(T)": -15.2}, "spread_across_methods_in_powers_of_ten": 2.5, "in_ωB97M-V": {"set_by": "the saddle", "ΔH_kJ_per_mol": 226, "log10_of_the_prefactor_of_exp(−ΔH/RT)_per_s": 2.6}}}, "species": [{"species": "Ru(EtCp)Me(CO)2", "name": "dicarbonyl(ethylcyclopentadienyl)(methyl)ruthenium", "formula": "C10H12O2Ru", "spin": "singlet", "spins_tried": ["singlet", "triplet", "quintet"], "starts_relaxed": {"by the learned potential": 46, "by DFT, until clearly higher": 9}, "in_PBE0-D3(BJ)": {"bonds_to_the_centre": [{"ligand": "EtCp", "count": 1, "binds": "by 5 of its 5 possible donor atoms", "distances_Å": {"Ru–C": [2.248, 2.251, 2.262, 2.274, 2.3]}, "sum_of_those_bonds'_orders": 1.11, "ligand's_intrinsic_charge_e": -0.27}, {"ligand": "Me", "count": 1, "distances_Å": {"Ru–C": 2.134}, "bond_order": 0.7, "relaxed_force_constant_N_per_m": 194, "ligand's_intrinsic_charge_e": -0.24}, {"ligand": "CO", "count": 2, "distances_Å": {"Ru–C": 1.854}, "bond_order": 1.08, "relaxed_force_constant_N_per_m": 346, "ligand's_intrinsic_charge_e": -0.07}], "angles_degrees": {"C–Ru–C": [86, 87, 90], "C–Ru–EtCp": [120, 130]}, "centre's_charge_e": {"intrinsic": 0.65, "Bader": 0.78}, "dipole_moment_D": 3.74, "highest_filled_level_eV": -6.58, "orbital_gap_eV": 5.96, "zero_point_energy_kJ_per_mol": 513.9, "entropy_at_298_K_J_per_mol_K": 490, "strongest_harmonic_infrared_bands_[cm⁻¹,km/mol]": [[596, 44], [2064, 961], [2118, 845], [3045, 58], [3139, 50]], "atoms_Å": "Ru 0.000 0.000 0.000; C -1.284 -1.073 1.539; C -0.136 -1.873 1.328; C 0.861 -2.296 2.355; C 0.741 -1.565 3.679; C -0.129 -2.246 -0.048; C -1.301 -1.710 -0.661; C -2.014 -0.981 0.313; H -1.576 -0.631 2.478; H 0.737 -3.372 2.517; H 1.868 -2.169 1.949; H -0.224 -1.756 4.154; H 0.841 -0.487 3.545; H 1.519 -1.891 4.370; H 0.606 -2.874 -0.525; H -1.587 -1.836 -1.694; H -2.946 -0.458 0.166; C 2.007 0.267 0.676; H 2.014 0.307 1.766; H 2.489 1.169 0.303; H 2.592 -0.592 0.345; C -0.293 1.771 0.466; O -0.483 2.857 0.770; C 0.622 0.540 -1.655; O 1.008 0.861 -2.684"}}, {"species": "SiH4", "name": "silane", "formula": "H4Si", "smiles": "[SiH4]", "spin": "singlet"}, {"species": "Ru(EtCp)H(CO)2", "name": "dicarbonyl(ethylcyclopentadienyl)hydridoruthenium", "formula": "C9H10O2Ru", "spin": "singlet", "spins_tried": ["singlet", "triplet", "quintet"], "starts_relaxed": {"by the learned potential": 46, "by DFT, until clearly higher": 10}, "in_PBE0-D3(BJ)": {"bonds_to_the_centre": [{"ligand": "EtCp", "count": 1, "binds": "by 5 of its 5 possible donor atoms", "distances_Å": {"Ru–C": [2.245, 2.253, 2.253, 2.272, 2.28]}, "sum_of_those_bonds'_orders": 1.09, "ligand's_intrinsic_charge_e": -0.27}, {"ligand": "H", "count": 1, "distances_Å": {"Ru–H": 1.59}, "bond_order": 0.68, "relaxed_force_constant_N_per_m": 249, "ligand's_intrinsic_charge_e": -0.11}, {"ligand": "CO", "count": 2, "distances_Å": {"Ru–C": 1.855}, "bond_order": 1.09, "relaxed_force_constant_N_per_m": 355, "ligand's_intrinsic_charge_e": -0.08}], "angles_degrees": {"C–Ru–C": [90], "C–Ru–EtCp": [130, 131], "C–Ru–H": [84], "EtCp–Ru–H": [121]}, "centre's_charge_e": {"intrinsic": 0.55, "Bader": 0.7}, "dipole_moment_D": 3.76, "highest_filled_level_eV": -6.65, "orbital_gap_eV": 6.0, "zero_point_energy_kJ_per_mol": 437.2, "entropy_at_298_K_J_per_mol_K": 460, "strongest_harmonic_infrared_bands_[cm⁻¹,km/mol]": [[549, 76], [758, 81], [2069, 966], [2085, 62], [2124, 817]], "atoms_Å": "Ru 0.000 0.000 0.000; C -0.685 1.662 1.345; C 0.722 1.493 1.565; C 1.761 2.550 1.366; C 3.139 2.023 1.011; C 0.910 0.187 2.074; C -0.368 -0.449 2.177; C -1.348 0.473 1.743; H -1.157 2.561 0.980; H 1.820 3.138 2.289; H 1.414 3.239 0.593; H 3.537 1.378 1.798; H 3.107 1.442 0.088; H 3.842 2.845 0.875; H 1.854 -0.256 2.346; H -0.553 -1.446 2.543; H -2.409 0.293 1.694; H -1.291 -0.359 -0.857; C 0.557 0.843 -1.555; O 0.898 1.388 -2.503; C 0.633 -1.626 -0.639; O 1.018 -2.634 -1.019"}}, {"species": "SiH3Me", "name": "methylsilane", "formula": "CH6Si", "spin": "singlet", "starts_relaxed": {"by the learned potential": 16, "by DFT, until clearly higher": 3}, "in_PBE0-D3(BJ)": {"bonds_to_the_centre": [{"ligand": "H", "count": 3, "distances_Å": {"Si–H": 1.487}, "bond_order": 0.96, "relaxed_force_constant_N_per_m": 280, "ligand's_intrinsic_charge_e": -0.13}, {"ligand": "Me", "count": 1, "distances_Å": {"Si–C": 1.87}, "bond_order": 0.95, "relaxed_force_constant_N_per_m": 289, "ligand's_intrinsic_charge_e": -0.27}], "angles_degrees": {"C–Si–H": [111], "H–Si–H": [108]}, "centre's_charge_e": {"intrinsic": 0.65, "Bader": 2.72}, "dipole_moment_D": 0.82, "highest_filled_level_eV": -9.23, "orbital_gap_eV": 9.03, "zero_point_energy_kJ_per_mol": 159.6, "entropy_at_298_K_J_per_mol_K": 255, "strongest_harmonic_infrared_bands_[cm⁻¹,km/mol]": [[515, 17], [880, 124], [934, 200], [951, 71], [2213, 326]], "atoms_Å": "Si 0.000 0.000 0.000; H 0.834 -1.147 -0.449; H -0.952 0.337 -1.092; H -0.787 -0.435 1.185; C 1.072 1.473 0.422; H 1.771 1.227 1.223; H 1.650 1.793 -0.446; H 0.460 2.315 0.752"}}], "run_times": ["search over shapes, conformers and spins, with the learned potential OrbMol-v2, 4 runs (5 to 25 atoms): 10 to 263 s each on 4 vCPUs (AMD EPYC).", "PBE0-D3(BJ) relaxations and vibrations, in the DFT code, 2 runs (22 to 25 atoms): 802 to 1,281 s each on 16 vCPUs (AMD EPYC).", "single points in four functionals, with PBE0's charges and bond orders, in the DFT code, 3 runs (22 to 30 atoms): 114 to 365 s each on 16 vCPUs (AMD EPYC).", "PBE0-D3(BJ) relaxations and vibrations, in the DFT code, 2 runs (5 to 8 atoms): 10 to 16 s each on 4 vCPUs (AMD EPYC).", "single points in four functionals, with PBE0's charges and bond orders, in the DFT code, 2 runs (5 to 8 atoms): 12 to 23 s each on 4 vCPUs (AMD EPYC).", "PBE0 single points without and with spin–orbit coupling, in the DFT code, 2 runs (22 to 25 atoms): 23 to 26 s each on 8 vCPUs (AMD EPYC).", "CCSD(T) in a triple-zeta basis, and MP2 in a quadruple-zeta one, in the DFT code, 3 runs (22 to 30 atoms): 38 to 113 s each on one H200.", "PBE0 single points without and with spin–orbit coupling, in the DFT code, 2 runs (5 to 8 atoms): 2 to 3 s each on 4 vCPUs (AMD EPYC).", "CCSD(T) in a triple-zeta basis, and MP2 in a quadruple-zeta one, in the DFT code (5 atoms): 5 s on 4 vCPUs (AMD EPYC).", "CCSD(T) in a triple-zeta basis, and MP2 in a quadruple-zeta one, in the DFT code (8 atoms): 5 s on 8 vCPUs (AMD EPYC).", "search for the saddle point, with the learned potential OrbMol-v2 (30 atoms): 1,330 s on 4 vCPUs (AMD EPYC).", "PBE0-D3(BJ) saddle search and vibrations, in the DFT code (30 atoms): 1,288 s on 16 vCPUs (AMD EPYC).", "PBE0 single points without and with spin–orbit coupling, in the DFT code (30 atoms): 25 s on 16 vCPUs (AMD EPYC)."]}